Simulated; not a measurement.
{"formula": "Li2YPuS4", "space_group": "P2/m", "property": "refractive index and optical absorption", "method": {"name": "r²SCAN by independent particles, moved to HSE06's gap, without excitons, local fields, phonons or spin–orbit coupling", "program": "dft", "known_error": "We have no test on magnets, and in our tests on 54 other crystals with direct gaps over 1.2 eV, it missed the refractive index measured below the gap by 3% on average."}, "notes": ["Spin–orbit coupling, which is left out, splits a partly filled f shell, and may change the gap and this spectrum markedly.", "The onsets share the error of HSE06's gap. We have no test on such magnets, and in our tests on four magnetic dioxides of actinides HSE06 missed the measured gap by 0.3 eV on average.", "Coordinates of k are in the reciprocal axes of the conventional cell.", "The remaining notes are on the crystal's structure and ground state.", "A partly filled 5f shell has several states in r²SCAN, and a calculation can end in one that is up to 0.1 eV per atom above the lowest, with another gap and another ranking of the magnetic orders.", "r²SCAN puts the filled 5f levels of plutonium too high and the empty ones too low, so the real gap may be much wider than r²SCAN's.", "r²SCAN can choose the wrong magnetic order, or give one to a crystal that really has none."], "caution": "Some of these results are doubtful; see the notes after them.", "structure": {"cell": {"a": 6.578, "b": 3.973, "c": 6.855, "beta": 110.44}, "sites": [["Li", "1a", 0, 0, 0], ["Li", "1f", 0, 0.5, 0.5], ["Y", "1e", 0.5, 0.5, 0], ["Pu", "1g", 0.5, 0, 0.5], ["S", "2m", 0.2497, 0, 0.7541], ["S", "2n", 0.2479, 0.5, 0.2443]], "relaxed_in": "r²SCAN", "starting_structure": "a calculated one from the Alexandria database"}, "values": {"refractive_index_at_long_wavelengths": 2.39, "electronic_permittivity": 5.72, "refractive_index_at_589_nm": 2.7, "refractive_index_at_589_nm_by_polarisation": {"nearly perpendicular to the bc plane": 2.45, "along b": 2.82, "at 8° from c": 2.81}, "birefringence_at_long_wavelengths": 0.214, "birefringence_at_589_nm": 0.371, "abbe_number": null, "onset_of_direct_absorption_at_1_per_μm_eV": 2.02, "onset_above_band_gap_eV": 0.22, "onset_of_direct_absorption_at_10_per_μm_eV": 2.87, "direct_absorption_at_589_nm_per_μm": 3.1, "efficiency_of_an_ideal_solar_cell_0.5_μm_thick_by_direct_absorption_percent": 21.0}, "ground_state": {"method": "r²SCAN", "program": "dft", "energy_above_hull_meV_per_atom": 10, "magnetic_order": "ferromagnetic", "kind_of_order_is_decided_in_this_method": false}, "notes_on_the_results": {"notes": ["Every transition is moved up by 1.02 eV, which makes the least direct gap 1.82 eV, as in HSE06. The band gap in HSE06 is 1.80 eV, and without phonons nothing is absorbed between the two.", "The transition across r²SCAN's least direct gap, at the zone-boundary point k = (0.5, 0.5, −0.5), is forbidden or nearly so: its Kane energy 2|p|²/m is under 0.01 eV. The first transition at that point whose mean Kane energy is 1 eV or more lies 2.53 eV higher.", "Some polarisation reaches 1 per μm at 1.98 eV, and at 2.10 eV all of them do, a spread of 0.12 eV. The first polarisation lies along b and the last at 21° from c, 90° apart.", "Up to 9 eV, the mean ε₂, smoothed by 0.1 eV, has peaks of 6.3 at 5.5 eV and 8.6 at 8.6 eV.", "Light of 589 nm lies above the direct gap, so the index there is the real part of a complex one, which we haven't tested and which can change fast with the wavelength. The mean index rises by 0.0506 from 656 to 486 nm, for an Abbe number of 33.5, which doesn't count, since the crystal absorbs at or near those wavelengths.", "Sunlight (AM1.5G) offers 19.6 mA/cm² above the band gap of 1.80 eV, of which a film 500 nm thick on a mirror, with no reflection at its front, absorbs 15.2. With only the radiative loss of a perfect absorber with that gap, a film's efficiency would be 21.0%. That is as uncertain as the absorption near the edge.", "The shift exceeds the gap that it corrects, so the strength of the absorption near the edge is uncertain. Where that absorption is strong, the index is uncertain too, even at long wavelengths. In a magnet one shift for all transitions is crude, and those within an ion's own shell, which colour many such crystals, are missing. With Pu, spin–orbit coupling could lower the edge by anything from almost nothing to about 1.2 eV, and no value from this spectrum is corrected for that. If p, d or f levels of Pu form a band edge, spin–orbit coupling mixes them, which can brighten a weak or forbidden transition, though not one that parity forbids, and can shrink the spread between polarisations. r²SCAN misplaces the f levels of Pu, so the transitions from or to them are unreliable.", "The remaining notes are on the crystal's structure and ground state.", "The ground state's moments on plutonium are the spins alone, without the orbital moments that spin–orbit coupling brings. The real moments on plutonium, and their order, may be quite different, or they may vanish.", "The magnetic order is undecided, since the lowest states are too close to rank with confidence.", "The gap depends on the order: in r²SCAN and on the same k-points, another state, with opposed spins and no net moment, has a gap that is 0.32 eV wider."]}, "run_times": {"this_property": ["HSE06 single point with band energies, 2 runs (8 atoms, 48 k-points, bands at 6 k-points, spin-polarised): 2.7 to 7.8 min each on 16 vCPUs (Intel Xeon).", "PBEsol+U single point, 2 runs (8 atoms, 18 k-points, spin-polarised): 4 to 8 s each on 4 vCPUs (Intel Xeon).", "PBEsol+U search for the lowest filling of the orbitals (8 atoms, 18 k-points, spin-polarised, light settings): 42 s on 4 vCPUs (Intel Xeon).", "r²SCAN single point with independent-particle optics, 2 runs (8 atoms, 240 k-points, spin-polarised): 33 s (1 k-point for the optics, 29 empty bands) and 60 s (50 empty bands, k·p interpolation between the k-points) on 16 vCPUs.", "Together these used 3.3 vCPU-hours."]}}